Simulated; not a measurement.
{"formula": "InTi4Te8", "space_group": "R-3m", "property": "magnetic ground state among collinear orders", "method": {"name": "r²SCAN+rVV10", "program": "dft", "known_error": "On metals with no moment on V to Ni or in an f shell in our tests, it told rightly whether a magnet has a net moment or is an antiferromagnet in 4 of 7, gave moments to 7 of 18 that have no magnetic order, and made weak magnets' moments several times too large. Its competing phases and elements may have used any of our builds. Put on one zero, their energies agreed within 0.13 meV per atom in nine of ten, but about one magnetic run in fifty ended in another state."}, "notes": ["The moments are spins alone, and a site's is that within a sphere whose radius is about 0.4 of its atom's shortest bond.", "A label such as Ti1 counts that element's sites, in the structure's order.", "The values with spin–orbit coupling rest on a further run, with no atom moved and the spins started along c. All the others leave it out.", "The polarisation is averaged over about 0.1 eV."], "caution": "Some of these results are doubtful; see the notes after them.", "values": {"magnetic_order": "ferromagnetic", "kind_of_order_is_decided_in_this_method": true, "net_moment_μB_per_formula_unit": 0.82, "magnetisation_T": 0.025, "site_moments_μB": {"Ti1": 0.37, "Ti2": 0.18}, "spin_polarisation_at_fermi_level_percent": 37, "with_spin_orbit": {"sizes_of_spin_moments_μB": {"Ti": {"from": 0.1, "to": 0.37}}, "net_spin_moment_μB_per_formula_unit": 0.05}, "without_it_on_the_same_k_points": {"sizes_of_spin_moments_μB": {"Ti": {"from": 0.12, "to": 0.38}}, "net_spin_moment_μB_per_formula_unit": 0.03}, "list_of_orders": [{"order": "parallel spins on Ti1 (0.3 μB on only 1/4 of the Ti)", "energy_meV_per_magnetic_atom": 0}, {"order": "no moments", "energy_meV_per_magnetic_atom": 2.2}, {"order": "another order (0.3 μB on only 1/4 of the Ti)", "energy_meV_per_magnetic_atom": 5.1}]}, "structure": {"cell": {"a": 7.654, "c": 22.822}, "sites": [["In", "3a", 0, 0, 0], ["Ti", "3b", 0, 0, 0.5], ["Ti", "9d", 0.5, 0, 0.5], ["Te", "6c", 0, 0, 0.2409], ["Te", "18h", 0.1654, 0.8346, 0.5738]], "relaxed_in": "r²SCAN+rVV10", "starting_structure": "a calculated one from the Alexandria database"}, "ground_state": {"method": "r²SCAN+rVV10", "program": "dft", "energy_above_hull_meV_per_atom": 44}, "notes_on_the_results": {"notes": ["By their coarse meshes of k-points, the list's energies can be several meV off.", "DFT often gives a metal weak moments that the real one lacks, so this one's may not be real.", "This is the lowest state found from 12 collinear starts. The list's distances and energies, per magnetic atom, are from rougher runs with fewer k-points, on the structure relaxed from parallel spins. With the two compared states relaxed and with the full k-points, the best other state lies 10.0 meV per magnetic atom higher. The atoms that count as magnetic here are 1/4 of the Ti.", "Its states at the Fermi level have no value with spin–orbit coupling, since the ground state and the further runs with it and without it don't all have the same net moment, which may or may not be the coupling's doing."]}}